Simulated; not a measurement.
{"formula": "Gd(NO3)3", "space_group": "P2_1/c", "property": "magnetic ground state among collinear orders", "method": {"name": "r²SCAN+rVV10", "program": "dft", "known_error": "On compounds whose moments are Gd's in our tests, it told rightly whether a magnet has a net moment or is an antiferromagnet in 74 of 88, and gave a net moment to 14 of the 68 antiferromagnets. Its competing phases and elements may have used any of our builds. Put on one zero, their energies agreed within 0.13 meV per atom in nine of ten, but about one magnetic run in fifty ended in another state."}, "notes": ["The moments are spins alone, and a site's is that within a sphere whose radius is about 0.4 of its atom's shortest bond.", "The gap in r²SCAN+rVV10 is typically 20 to 30% too narrow, by our tests."], "caution": "Some of these results are doubtful; see the notes after them.", "values": {"magnetic_order": "antiferromagnetic", "kind_of_order_is_decided_in_this_method": false, "net_moment_μB_per_formula_unit": 0.0, "site_moments_μB": {"Gd": [6.89, -6.89]}, "list_of_orders": [{"order": "the ground state's order (spins opposed in all of the Gd–Gd pairs at 4.92 Å, all at 6.13 Å, none at 6.17 Å, all at 6.49 Å and none at 6.79 Å)", "energy_meV_per_magnetic_atom": -0.1}, {"order": "spins opposed in all of the Gd–Gd pairs at 4.92 Å, all at 6.13 Å, none at 6.17 Å, none at 6.49 Å and none at 6.79 Å", "energy_meV_per_magnetic_atom": -0.1}, {"order": "spins opposed in all of the Gd–Gd pairs at 4.92 Å, half at 6.13 Å, all at 6.17 Å, half at 6.49 Å and half at 6.79 Å", "energy_meV_per_magnetic_atom": -0.1}, {"order": "spins opposed in all of the Gd–Gd pairs at 4.92 Å, none at 6.13 Å, none at 6.17 Å, none at 6.49 Å and all at 6.79 Å", "energy_meV_per_magnetic_atom": -0.1}, {"order": "parallel spins", "energy_meV_per_magnetic_atom": 0}]}, "structure": {"cell": {"a": 10.909, "b": 6.173, "c": 9.68, "beta": 93.24}, "sites": [["Gd", "4e", 0.2385, 0.1763, 0.2107], ["N", "4e", 0.006, 0.1132, 0.6698], ["N", "4e", 0.2908, 0.7265, 0.1941], ["N", "4e", 0.3853, 0.2139, 0.9687], ["O", "4e", 0.0458, 0.236, 0.5796], ["O", "4e", 0.0758, 0.0716, 0.7749], ["O", "4e", 0.0988, 0.5367, 0.8442], ["O", "4e", 0.2231, 0.6827, 0.6019], ["O", "4e", 0.2666, 0.2272, 0.9564], ["O", "4e", 0.3159, 0.5309, 0.1862], ["O", "4e", 0.3341, 0.6621, 0.793], ["O", "4e", 0.4311, 0.1544, 0.0824], ["O", "4e", 0.4435, 0.238, 0.3686]], "relaxed_in": "r²SCAN+rVV10", "starting_structure": "a calculated one from the Materials Project"}, "ground_state": {"method": "r²SCAN+rVV10", "program": "dft", "energy_above_hull_meV_per_atom": 0}, "notes_on_the_results": {"notes": ["By their coarse meshes of k-points, the list's energies can be several meV off.", "The lowest orders that were compared lie within 1 meV per magnetic atom of each other, so in this method the crystal would order only below about 10 K, if at all, unless other pairs of spins couple more strongly.", "The magnetic order is undecided, since the lowest states are too close to rank with confidence. One of them has a net moment of 3.5 μB per formula unit, and the values are for another. Spins are opposed in all of the Gd–Gd pairs at 4.92 Å and in all at 6.13 Å. The spins form alternating (1 0 −1) layers, 3.7 Å apart. The pairs that O bridges at over 140° are Gd–O–Gd at 4.92 Å (164°), all opposed.", "This is the lowest state found from 13 collinear starts. The list's distances and energies, per Gd, are from rougher runs with fewer k-points, on the structure relaxed from parallel spins. With the full k-points, and relaxed only where that promised a gain, this state lies 0.1 meV per Gd below parallel spins. Relaxing this order promised next to no gain, so its structure is the one to which the parallel start relaxed. The gap depends on the order: in r²SCAN+rVV10 and on the same k-points, another state, with a net moment of 3.5 μB per formula unit, has a gap that is 0.05 eV narrower. The list leaves out further states, from −0.1 up."]}}